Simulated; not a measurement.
{"film": "amorphous Ga–Zn oxide (Ga:Zn = 5:1)", "defect": "one added H", "method": "Plane-wave PAW DFT in VASP 6.6.1, with the potentials In_d, Ga_d_GW, Zn, O and H, at 450 eV, in a periodic amorphous cell of about 72 metal atoms, made self-consistent at the one k-point (¼, ¼, ¼). Each run begins with a rough one in PBEsol, which in a charged cell gives a BRMIX warning, as it starts from neutral atoms. Every run is a single point at a structure that r²SCAN relaxed in our DFT code, in a cell that a learned potential had quenched. A defect's structure is a minimum from a search about one site. It needn't be the lowest there, nor its charge the stable one. The cell has one defect for about 100 O, and a uniform background cancels any charge. Its O are matched to the perfect film's by the least movement, which also names any vacant site, and a distance from the defect is from the nearest of that site and its H. r²SCAN and LAK are meta-GGAs, and HSE06 is a screened hybrid. A quadrupole coupling, as NMR sees it, is C_Q = eQV_zz/h, where V_zz is the largest principal value in size of the electric field gradient at the nucleus, with the atoms at rest and no spin. η is that tensor's asymmetry, from 0 to 1, and near 1 the sign of C_Q means little. Q is 2.85783 for ²H, −25.58 for ¹⁷O, 772 for ¹¹⁵In, 107 for ⁷¹Ga and 122 for ⁶⁷Zn, in mb (Pyykkö, Mol. Phys. 116, 1328, 2018), the last good to 8%. The cores are frozen, so their polarisation is left out. The atoms described are any H, any hydroxyl's O, the nearest metal to any H on metal and, where electrons are trapped, the nearby metal or pair of metals whose spheres gain most s electrons in r²SCAN. Beside an H, those must also match the metals that hold the electrons in our DFT code. If that leaves no O or no metal, the most changed one is added, which is that within 4 Å whose 1s level the defect moves most, up or down. In, Ga and Zn count as bonded to O within 2.65, 2.35 and 2.5 Å, and to H within 2.45, 2.2 and 2.25, and H to O within 1.3.", "film's_making": "The film is modelled by 8 cubic, periodic and stoichiometric cells of 174 atoms, with no surface and no hydrogen of their own. A learned potential cooled each from a melt, at 10 K/ps from 1,900 to 700 K, at no pressure. r²SCAN relaxed the cells to zero pressure, though a cube keeps a shear stress of about 1 GPa, and aged them: it put a vacancy (neutral, and +2) or a proton at each O, or a hydride beside each metal atom, relaxed, undid that and relaxed again, and kept any form that was over 0.04 eV lower with no O–O or metal–metal bond. A wider search can still find lower ones. A sputtered or ALD film isn't made so, and its structure may differ.", "known_errors": "Against PySCF's r²SCAN with all electrons in 11 small molecules, the gradients at In, Ga and Zn were on average 10 to 12% too small with the usual potentials, and 2 to 4% with semicore ones, which free the next s and p shells. With either they were about 4% too small at O, and 3% too large at H. In four cells of amorphous InGaZnO₄, semicore potentials raised In's by 10%, Ga's by 9% and Zn's by 4%. No value here is corrected for that. In five defects' cells with the usual potentials, a cutoff of 600 eV or four k-points moved an element's in r²SCAN by under 1% on average. No larger cell was tried, and no second code has repeated a film.", "lab_check": "Against seven measured couplings of Zn, Ga and O in crystalline oxides and hydroxides, r²SCAN's median miss was 20%, which misses our bar of 15%, LAK's 20% and HSE06's 18%. r²SCAN's were 20 to 26% too small at three Ga, 43% at the one Zn, and up to 17% too large at three O. With semicore potentials, which we tried afterwards, its median miss was 18%. We found none at In or H, or in a film.", "series": "Quadrupole couplings: added H atoms in amorphous Ga–Zn oxide (Ga:Zn = 5:1)", "cell": {"name": "cell 3, site 162", "atoms_with_no_defect": "Ga60 Zn12 O102", "side_Å": 12.83, "film's_density_g/cm³": 5.2}, "charge": "−1", "hydrogen_is": "H on metal", "atoms_within_4_Å_of_the_defect_or_described_below,_by_their_numbers_in_this_cell,_xyz_in_Å": "H 174: 0.00 0.00 0.00; Ga 52: 0.23 0.04 1.54; O 126: 1.03 2.32 -0.83; O 148: 2.05 -0.91 -1.48; O 73: -1.27 1.49 1.87; Ga 57: 1.97 0.91 -1.67; O 122: 2.00 -0.92 1.71; O 89: -0.69 -1.33 2.45; O 113: 1.15 1.58 2.30; O 120: -0.04 -2.74 -1.43; Ga 23: 3.01 -0.94 0.13; Ga 2: 1.31 2.80 0.91; Zn 69: 0.80 -1.52 -2.90; O 162: 3.33 0.93 -0.20; O 91: 0.93 0.50 -3.32; Ga 49: -2.31 -1.98 1.95; O 112: -3.43 -0.58 1.35; O 128: -1.86 0.73 -3.20; Ga 34: -2.98 1.12 2.06; Ga 25: -1.74 -3.23 -1.05; O 149: -3.07 -2.03 -1.43; Ga 44: 1.50 -3.57 -0.89", "about_this_form": ["This form came from a search for H on metal, which usually isn't the lowest at this charge: in r²SCAN a hydroxyl beside a metal–metal bond is often lower.", "The film doesn't go back once this defect is undone, so its changes include a lasting rearrangement."], "nuclei": [{"nucleus": "²H of atom 174", "is": "an H on metal", "neighbours_(and_how_many_O_each_metal_has)": "Ga at 1.55 Å (4 O); nearest O at 2.67 and 2.69 Å", "C_Q_MHz": {"r²SCAN": 0.077, "LAK": 0.08, "HSE06": 0.077}, "η": {"r²SCAN": 0.07, "LAK": 0.08, "HSE06": 0.07}}, {"nucleus": "¹⁷O of atom 91", "is": "the most changed O within 4 Å", "neighbours_(and_how_many_O_each_metal_has)": "Ga at 1.89 Å (5 O), Ga at 2.00 Å (5 O), Zn at 2.06 Å (5 O), Ga at 2.07 Å (5 O)", "from_the_defect_Å": 3.49, "in_the_perfect_film": "Ga at 1.86 Å (5 O), Zn at 1.91 Å (5 O), Ga at 1.94 Å (5 O)", "moved_from_there_Å": 0.85, "in_the_perfect_film_in_r²SCAN": {"C_Q_MHz": 4.37, "η": 0.32}, "C_Q_MHz": {"r²SCAN": 3.03, "LAK": 2.87, "HSE06": 3.16}, "η": {"r²SCAN": 0.26, "LAK": 0.3, "HSE06": 0.25}}, {"nucleus": "⁷¹Ga of atom 52", "is": "the nearest metal to an H on metal", "neighbours": "O at 1.88, 1.95, 2.03 and 2.11 Å; H at 1.55 Å; nearest metal Ga at 3.03 Å", "from_the_defect_Å": 1.55, "in_the_perfect_film": "O at 1.87, 1.92, 1.93, 2.01 and 2.09 Å; nearest metal Ga at 2.87 Å", "moved_from_there_Å": 0.18, "in_the_perfect_film_in_r²SCAN": {"C_Q_MHz": 15.8, "η": 0.79}, "C_Q_MHz": {"r²SCAN": -21.9, "LAK": -21.8, "HSE06": -22.4}, "η": {"r²SCAN": 0.7, "LAK": 0.71, "HSE06": 0.7}}], "other_atoms_within_4_Å": {"columns": "the atom (and its neighbours), its distance from the defect in Å, C_Q in MHz in the perfect film in r²SCAN, the same here in r²SCAN, LAK and HSE06, and η here in r²SCAN", "rows": ["O 126 (Ga3) 2.67 4.01 5.10 4.78 5.29 0.54", "O 148 (Ga2Zn, was Ga3) 2.69 -4.73 4.37 4.04 4.57 0.13", "O 73 (Ga3) 2.71 5.88 5.37 4.99 5.53 0.39", "Ga 57 (5 O) 2.73 18.5 -24.1 -24.2 -25.1 0.77", "O 122 (Ga2Zn) 2.79 -3.24 4.19 4.02 4.28 0.60", "O 89 (Ga2Zn) 2.87 6.05 5.78 5.35 5.99 0.48", "O 113 (Ga3Zn) 3.02 3.36 3.48 3.34 3.54 0.09", "O 120 (Ga2Zn) 3.09 6.58 6.13 5.73 6.28 0.62", "Ga 23 (5 O) 3.16 24.6 -15.5 -15.6 -16.2 0.78", "Ga 2 (4 O) 3.22 14.6 13.5 13.4 14.0 0.80", "Zn 69 (5 O) 3.37 18.6 19.5 20.0 19.7 0.86", "O 162 (Ga3) 3.46 4.65 -3.93 -3.75 -4.06 0.92", "Ga 49 (4 O) 3.62 18.8 19.0 18.9 19.7 0.41", "O 112 (Ga3) 3.74 5.30 5.27 4.96 5.39 0.30", "O 128 (Ga2Zn) 3.78 4.03 4.78 4.41 4.96 0.56", "Ga 34 (4 O) 3.79 -22.5 -23.1 -23.0 -24.0 0.73", "Ga 25 (4 O) 3.82 24.0 25.1 25.5 26.0 0.39", "O 149 (Ga2Zn) 3.95 5.65 5.55 5.22 5.71 0.36", "Ga 44 (4 O) 3.97 15.4 13.9 13.8 14.4 0.97"]}, "run_times": ["r²SCAN ground state, with core levels and field gradients, in VASP, 2 runs (174 to 175 atoms): 633 to 649 s each on 16 vCPUs (Intel Xeon).", "LAK ground state, with core levels and field gradients, in VASP (175 atoms): 626 s on 16 vCPUs (AMD EPYC).", "HSE06 ground state, with core levels and field gradients, in VASP (175 atoms): 3,381 s on 16 vCPUs (AMD EPYC)."]}